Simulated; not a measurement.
{"formula": "Fe3Si", "space_group": "Fm-3m", "property": "relaxed structure and ground state", "method": {"name": "rVV10", "program": "VASP 6.6.1", "in_general": "The crystal is relaxed with density functional theory in VASP, a plane-wave PAW code, using rVV10, a nonlocal van der Waals functional, with spin. DFT starts from a learned potential's guess (PET-MAD or PET-OMat) where that lies near the starting structure, and from the starting structure too where the guess goes far. A few collinear magnetic orders are tried wherever a moment survives, and the relaxation keeps the starting symmetry unless such an order lowers it. All this is at 0 K, for perfectly ordered crystals, without zero-point energy, spin–orbit coupling or a Hubbard U. VASP gives the energies, forces and stresses, and our own optimiser moves the atoms and the cell, with the stress corrected for the finite cutoff.", "caveats": ["This functional's exchange is a GGA's, which makes a magnetic insulator's gap far too narrow, or closes it. In our test rev-vdW-DF2 gave NiCl₂ 1.0 eV, where HSE06 gave 4.2."]}, "notes": ["This functional's exchange is a GGA's, which makes a magnetic insulator's gap far too narrow, or closes it. In our test rev-vdW-DF2 gave NiCl₂ 1.0 eV, where HSE06 gave 4.2."], "structure": {"cell": {"a": 5.616}, "sites": [["Fe", "4a", 0, 0, 0], ["Fe", "8c", 0.25, 0.25, 0.25], ["Si", "4b", 0.5, 0.5, 0.5]], "relaxed_in": "rVV10", "starting_structure": "a measured one from the Crystallography Open Database", "before_relaxation": {"space_group": "Fm-3m", "cell": {"a": 5.662}, "sites": [["Fe", "4a", 0, 0, 0], ["Fe", "8c", 0.25, 0.25, 0.25], ["Si", "4b", 0.5, 0.5, 0.5]]}}, "values": {"volume_Å3_per_atom": 11.07, "density_g_per_cm3": 7.34, "formation_energy_eV_per_atom": -0.263, "band_gap_eV": 0.0, "magnetic_order": "ferromagnetic", "net_spin_moment_μB_per_formula_unit": 4.77, "largest_atomic_spin_moment_μB": 2.46}, "measured": ["Measured at an unlisted temperature: a = 5.662 Å (Buschow et al., Journal of Magnetism and Magnetic Materials, 1983; COD 9015475). The relaxed volume is 2.4% smaller."], "notes_on_the_results": {"notes": ["Relaxed Fe₃Si: space group Fm-3m, 4 atoms in the primitive cell, 11.07 Å³ per atom, 7.34 g/cm³", "Neighbours: Fe1 has 8 Fe at 2.43 Å and 6 Si at 2.81 Å. Fe2 has 10 Fe (4 at 2.43 and 6 at 2.81 Å) and 4 Si at 2.43 Å. Si has 14 Fe (8 at 2.43 and 6 at 2.81 Å). The shortest Si–Si distance is 3.97 Å.", "Formation energy: −0.263 eV per atom, from ferromagnetic bcc Fe (space group Im-3m) and Si (space group Fd-3m).", "Magnetism: ferromagnetic, with a net moment of 4.77 μB per formula unit (μ₀M = 1.254 T). The moments within atomic spheres, whose radii are about 0.4 of each atom's shortest bond and so grow with it, are Fe1 2.46, Fe2 1.23, Si −0.05 μB.", "This is the lowest state found from 14 collinear starts. On the structure relaxed from parallel spins, rougher runs with fewer k-points give the states these energies in meV per Fe, by the share of pairs that are opposed: parallel, 0; 1/4 of Fe1–Fe2 at 2.43 Å, half of Fe2–Fe2 at 2.81 Å and half of Fe1–Fe1 at 3.97 Å, +45; 1/4 of Fe1–Fe2 at 2.43 Å, 1/3 of Fe2–Fe2 at 2.81 Å and half of Fe1–Fe1 at 3.97 Å, +57. With each relaxed and with the full k-points, the best other state lies 43 meV per Fe higher. The list leaves out further states, from +105 up.", "Band gap (rVV10): none, so it is a metal. The density of states at the Fermi level, averaged over about 0.1 eV, is 0.86 per eV per atom. Its spin polarisation is 4%, in favour of the majority spin."]}, "run_times": {"this_calculation": ["VASP, rVV10 single point, 16 runs: from 16 s (4 atoms, 5×5×5 k-mesh, spin-polarised, light settings) to 10 min (4 atoms, 8×8×8 k-mesh, spin-polarised, light settings) on 16 vCPUs, summing to 38 min.", "VASP, rVV10 single point, 2 runs (16 atoms, spin-polarised): 4.0 min (280 k-points) and 4.2 min (128 k-points, light settings) on 32 vCPUs.", "The learned potential PET-OMat, finite-difference Hessian to precondition DFT's relaxation, 4 runs: from 6 s (4 atoms) to 12 s (16 atoms) on 4 vCPUs (AMD EPYC), summing to 38 s.", "VASP, rVV10 relaxation, 4 runs (spin-polarised): from 90 s (4 atoms, 432 k-points, 3 steps) to 8.1 min (8 atoms, 256 k-points, 4 steps) on 16 vCPUs (AMD EPYC), summing to 16 min.", "VASP, rVV10 relaxation (16 atoms, 108 k-points, spin-polarised, 5 steps): 19 min on 32 vCPUs (Intel Xeon).", "VASP, rVV10 single point with band energies (4 atoms, 14×14×14 k-mesh, bands at 96 k-points, spin-polarised): 48 s on 16 vCPUs (AMD EPYC).", "Together these used 29 vCPU-hours."]}}